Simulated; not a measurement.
{"formula": "CrSnSe3", "space_group": "R-3", "property": "magnetic moments under pressure", "method": {"name": "r²SCAN, from cells of slightly less and more volume with the shape and atoms relaxed, at 0 K", "program": "dft", "known_error": "In our tests of r²SCAN on three strongly magnetic metals, the net moment's fall with pressure was within 12% of the measured one in two of them, but three times too small in YFe₂, and in 29 crystals whose d ln m/d ln V was 1 or more, another meta-GGA found no magnetic order in half, and typically differed by a factor of two in the rest."}, "notes": ["The values leave out spin–orbit coupling.", "The remaining notes are on the crystal's structure and ground state.", "Without a U, r²SCAN can turn an insulating sulfide or selenide with moments into a metal, as r²SCAN did GaV₄S₈ in our tests, though most such metals had no gap in HSE06 either.", "r²SCAN can give a metal moments that are too large, or that the real one lacks, and can choose the wrong order."], "values": {"log_moment_slope_with_log_volume": 0.7, "hydrostatic_bulk_modulus_GPa": 63.7}, "structure": {"cell": {"a": 6.661, "c": 18.547}, "sites": [["Cr", "6c", 0, 0, 0.1591], ["Sn", "6c", 0, 0, 0.3623], ["Se", "18f", 0.0177, 0.386, 0.4232]], "relaxed_in": "r²SCAN", "starting_structure": "a calculated one from the Alexandria database"}, "ground_state": {"method": "r²SCAN", "program": "dft", "energy_above_hull_meV_per_atom": 87, "magnetic_order": "ferromagnetic"}, "notes_on_the_results": {"notes": ["With 2% less and more volume (steps of 0.02 in ln V), and the shape and atoms relaxed, in the same magnetic order, the pressure changes by +1.33 and −1.22 GPa, which is a bulk modulus of 63.7 GPa. Each 1% of volume changes a by 0.30% and c by 0.40%.", "The integral of the spin density's size, which is 0.76 μB per atom, changes by −1.39% when squeezed and by +1.41% when stretched, so d ln m/d ln V is 0.70. The net moment changes by −0.001 and −0.001 μB per formula unit."]}, "run_times": {"this_property": ["r²SCAN relaxation in a fixed cell, 5 runs (10 atoms, 432 k-points, spin-polarised): from 40 s (3 steps) to 57 s (4 steps) on 16 vCPUs, summing to 4.1 min."]}}